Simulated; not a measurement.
{"material": "amorphous Si₇₈Mg₂₂ oxynitride with 44% N", "family": "silicate glasses and oxynitrides", "design": {"base": "Si", "second": "Mg", "second_percent": 22, "third": null, "third_percent": 0, "fourth": null, "fourth_percent": 0, "nitrogen": 44}, "nominal_atomic_percent": {"Mg": 8.95, "N": 26.11, "O": 33.23, "Si": 31.72}, "method": "One cell of this glass, which learned potentials quenched from the melt and DFT then relaxed. One cell's values scatter about the glass's. Springs kept the hot anions from pairing. So fast a quench leaves more disorder than a real glass has, and the composition may really crystallise or unmix. VASP then calculated the cells in r²SCAN+rVV10 at one k-point, without spin. A cell counts as relaxed if no force is over 0.15 eV/Å. A learned potential proposes how the ions follow a strain or a field, and directions in which it slides are pinned. That can leave one cell's modulus a fifth too high. The moduli are Voigt's averages, an upper bound. Neighbours are counted within 1.32 times the cation's usual distance to its three nearest anions, and their means are over the cations. The mean bond length averages each kind of bond's median. The formation energy is from the elements' crystals and molecules, whose runs had their own cutoff and k-meshes, with no correction. The electrons' responses are plain r²SCAN's. The spectrum is of independent electrons on a finer mesh, with the empty bands raised by HSE06's shift. Tauc's line is fitted where α is 30,000 to 200,000 per cm, and no gap is given where it ends well below the cells' lowest transitions. The index is at 633 nm, from ε∞ in a finite field, with that spectrum's dispersion.", "check_against_measurements": {"summary": "Against measurements on dense films and bulk glasses of oxides and oxynitrides, this method's mean error, and its root-mean-square error in a change, were: density 1% low and 5% (45 cases); Young's modulus 18% low and 21% (29 cases); index 1% high and 3% (34 cases); dielectric constant κ 3% low and 37% (76 cases); Tauc gap 13% low and 23% (31 cases, and 1 with no value). Over amorphous materials of all sorts, they were 1% high and 2% for 50 bond lengths, and 1% high and 13% for 53 coordination numbers. No formation energy or thermal conductivity was compared.", "properties": {"density": {"bar": "met", "least_change_taken_as_resolved": "12%"}, "Young's modulus": {"bar": "missed, with an error in a change of 21% (23% among films), against a bar of 11% and 64% for predicting no change", "least_change_taken_as_resolved": "26%"}, "refractive index": {"bar": "missed, with an error in a change of 4.1% among films, against a bar of 3.5% and 19% for predicting no change", "least_change_taken_as_resolved": "7%"}, "dielectric constant κ": {"bar": "missed, with an error in a change of 37% (45% among films), against a bar of 15% and 90% for predicting no change", "least_change_taken_as_resolved": "45%"}, "Tauc gap": {"bar": "missed, with an error in a change of 23%, against a bar of 9% and 39% for predicting no change", "least_change_taken_as_resolved": "26%"}, "mean bond length": {"bar": "missed, with an error in a change of 2.7% among films, against a bar of 2% and 22% for predicting no change", "least_change_taken_as_resolved": "4%"}, "mean coordination number": {"bar": "missed, with an error in a change of 13% (15% among films), against a bar of 10% and 69% for predicting no change", "least_change_taken_as_resolved": "17%"}}}, "atoms_in_the_cell": {"Mg": 9, "N": 26, "O": 34, "Si": 32}, "density_g_per_cm3": 2.761, "youngs_modulus_gpa": 153.958, "mean_coordination": 4.049, "mean_bond_length_angstrom": 1.768, "formation_energy_ev_per_atom": -2.126, "bulk_modulus_gpa": 110.035, "shear_modulus_gpa": 60.766, "failures": [], "structure_from_the_learned_potential": {"cubic_cell_side_angstrom": 10.699, "positions_angstrom": {"Mg": [[6.067, 3.018, 6.567], [0.096, 2.279, 2.026], [2.332, 7.106, 2.248], [8.616, 8.084, 0.858], [7.301, 0.364, 8.731], [0.899, 9.973, 2.456], [9.366, 6.171, 9.607], [0.674, 6.277, 7.622], [1.959, 9.21, 5.25]], "N": [[10.267, 2.539, 5.73], [0.709, 8.939, 9.056], [0.237, 1.328, 0.314], [5.722, 6.558, 9.477], [10.179, 4.203, 2.37], [10.216, 9.335, 0.85], [9.026, 2.045, 3.332], [6.269, 6.779, 3.474], [2.053, 7.73, 6.836], [6.826, 4.656, 7.494], [2.185, 1.593, 5.816], [5.832, 5.149, 1.163], [0.854, 1.935, 8.237], [1.737, 3.875, 4.163], [0.062, 8.913, 4.357], [9.339, 8.819, 6.969], [9.172, 10.684, 9.171], [6.846, 7.436, 6.929], [1.991, 5.224, 1.699], [2.804, 10.38, 7.835], [4.339, 6.154, 7.518], [0.553, 6.569, 10.288], [8.878, 6.896, 5.083], [7.174, 1.884, 5.334], [7.423, 2.98, 1.805], [4.619, 0.845, 4.406]], "O": [[3.253, 5.98, 5.066], [0.686, 6.445, 3.603], [4.836, 0.48, 9.67], [4.258, 6.986, 2.246], [7.87, 4.765, 3.73], [1.039, 3.846, 10.194], [5.644, 9.827, 7.732], [6.541, 9.792, 5.313], [6.972, 2.127, 8.174], [4.448, 8.285, 5.845], [2.761, 1.888, 10.218], [4.403, 4.461, 3.368], [3.893, 0.66, 1.616], [9.271, 3.492, 8.235], [8.817, 8.082, 9.5], [4.144, 3.372, 5.569], [8.111, 6.206, 0.329], [0.671, 10.352, 6.45], [5.186, 2.603, 0.373], [2.636, 9.836, 3.523], [0.881, 4.465, 7.2], [0.947, 1.335, 3.469], [8.369, 0.547, 0.964], [8.951, 7.209, 2.743], [3.351, 8.099, 9.2], [6.858, 0.421, 3.044], [9.399, 6.251, 7.656], [1.886, 8.544, 1.119], [9.086, 0.155, 5.191], [4.587, 1.438, 7.071], [5.075, 9.408, 2.863], [6.42, 7.932, 1.057], [3.069, 5.565, 9.958], [7.346, 3.884, 10.045]], "Si": [[6.073, 6.103, 7.798], [9.675, 9.168, 8.656], [3.984, 10.601, 3.071], [5.915, 8.792, 6.411], [8.589, 7.284, 6.724], [7.886, 6.383, 3.796], [9.745, 0.139, 0.071], [1.616, 5.294, 0.061], [3.304, 4.421, 4.58], [6.372, 0.596, 4.605], [4.018, 6.587, 9.169], [1.046, 2.348, 4.733], [7.653, 3.555, 8.484], [1.167, 2.226, 9.934], [4.405, 0.164, 8.127], [10.107, 7.426, 3.978], [0.696, 8.286, 0.017], [7.859, 1.39, 2.24], [10.636, 3.202, 7.352], [2.185, 8.771, 8.241], [1.576, 0.799, 7.228], [4.131, 1.408, 0.178], [3.511, 6.986, 6.331], [5.187, 5.622, 2.631], [5.571, 7.989, 2.461], [6.411, 3.62, 0.64], [8.662, 3.689, 2.804], [6.543, 6.417, 0.233], [0.894, 4.878, 2.908], [10.041, 9.705, 5.704], [8.86, 1.754, 5.025], [3.827, 1.737, 5.625]]}}, "structure_relaxed_by_dft": {"cubic_cell_side_angstrom": 10.68, "positions_angstrom": {"Mg": [[6.04, 3.002, 6.581], [0.09, 2.284, 2.019], [2.321, 7.109, 2.268], [8.599, 8.08, 0.855], [7.274, 0.345, 8.715], [0.9, 9.969, 2.441], [9.36, 6.14, 9.608], [0.677, 6.263, 7.618], [1.945, 9.188, 5.243]], "N": [[10.243, 2.539, 5.721], [0.712, 8.922, 9.045], [0.225, 1.331, 0.311], [5.725, 6.541, 9.453], [10.162, 4.205, 2.363], [10.206, 9.32, 0.848], [9.005, 2.046, 3.325], [6.248, 6.774, 3.478], [2.049, 7.714, 6.823], [6.828, 4.643, 7.464], [2.175, 1.593, 5.807], [5.814, 5.144, 1.156], [0.846, 1.932, 8.223], [1.737, 3.867, 4.152], [0.06, 8.901, 4.351], [9.327, 8.793, 6.956], [9.151, 10.658, 9.151], [6.835, 7.418, 6.905], [2.012, 5.214, 1.702], [2.801, 10.359, 7.813], [4.336, 6.138, 7.499], [0.566, 6.558, 10.274], [8.867, 6.868, 5.075], [7.157, 1.882, 5.342], [7.421, 2.973, 1.775], [4.607, 0.847, 4.404]], "O": [[3.257, 5.986, 5.034], [0.688, 6.444, 3.58], [4.826, 0.467, 9.666], [4.242, 6.98, 2.236], [7.846, 4.762, 3.706], [1.026, 3.844, 10.184], [5.645, 9.814, 7.722], [6.537, 9.769, 5.294], [6.957, 2.115, 8.178], [4.441, 8.278, 5.835], [2.751, 1.883, 10.196], [4.409, 4.443, 3.368], [3.865, 0.656, 1.618], [9.265, 3.48, 8.24], [8.813, 8.055, 9.491], [4.134, 3.377, 5.578], [8.11, 6.198, 0.354], [0.665, 10.33, 6.444], [5.169, 2.595, 0.378], [2.627, 9.804, 3.521], [0.892, 4.456, 7.172], [0.939, 1.33, 3.452], [8.346, 0.523, 0.968], [8.926, 7.224, 2.735], [3.351, 8.083, 9.18], [6.846, 0.425, 3.042], [9.385, 6.232, 7.657], [1.894, 8.537, 1.118], [9.065, 0.153, 5.171], [4.577, 1.446, 7.071], [5.074, 9.403, 2.862], [6.41, 7.93, 1.052], [3.076, 5.548, 9.938], [7.314, 3.911, 10.013]], "Si": [[6.067, 6.084, 7.772], [9.662, 9.146, 8.638], [3.971, 10.583, 3.076], [5.914, 8.774, 6.4], [8.575, 7.26, 6.715], [7.868, 6.378, 3.786], [9.722, 0.137, 0.069], [1.627, 5.285, 0.067], [3.298, 4.415, 4.572], [6.36, 0.598, 4.602], [4.024, 6.57, 9.15], [1.036, 2.345, 4.723], [7.643, 3.547, 8.465], [1.156, 2.226, 9.914], [4.398, 0.162, 8.116], [10.088, 7.415, 3.97], [0.701, 8.271, 0.021], [7.845, 1.388, 2.23], [10.62, 3.198, 7.337], [2.181, 8.754, 8.226], [1.571, 0.796, 7.214], [4.115, 1.404, 0.183], [3.505, 6.972, 6.317], [5.171, 5.612, 2.624], [5.557, 7.981, 2.456], [6.393, 3.619, 0.632], [8.645, 3.686, 2.785], [6.541, 6.407, 0.23], [0.898, 4.869, 2.893], [10.016, 9.687, 5.693], [8.837, 1.754, 5.02], [3.813, 1.743, 5.62]]}}, "run_times": ["melt and quench on the learned potential PET-MAD-S 1.6 (with VASP's single points, to correct its pressure), 6 runs (98 to 101 atoms): 5,569 to 7,616 s each on 4 vCPUs (AMD EPYC).", "r²SCAN+rVV10 relaxation in VASP, 6 runs (98 to 101 atoms): 191 to 432 s each on 16 vCPUs (AMD EPYC, Intel Xeon).", "r²SCAN response to a field in VASP, 4 runs (98 to 101 atoms): 407 to 1,192 s each on 16 vCPUs (AMD EPYC, Intel Xeon).", "r²SCAN+rVV10 force constants in VASP, 4 runs (98 to 101 atoms): 430 to 804 s each on 16 vCPUs (AMD EPYC, Intel Xeon).", "r²SCAN+rVV10 elastic constants in VASP, 6 runs (98 to 101 atoms): 643 to 4,862 s each on 16 vCPUs (AMD EPYC, Intel Xeon).", "HSE06 levels in VASP, 4 runs (98 to 101 atoms): 82 to 197 s each on 16 vCPUs (AMD EPYC).", "r²SCAN optical spectrum in VASP, 4 runs (98 to 101 atoms): 318 to 727 s each on 16 vCPUs (AMD EPYC)."]}